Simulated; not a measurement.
{"material": "Ni(111) on MoN(10−10) (δ-MoN structure)", "family": "metal films on conducting carbides and nitrides", "design": {"metal": "Ni(111)", "substrate": "MoN(10-10)"}, "interface": "Ni(111) on MoN(10−10) (δ-MoN structure)", "metal_structure": "fcc", "model": "A clean film on a clean face, at 0 K. It is strained to a common cell with at least six of its atoms to a layer, and never to a smaller one or a multiple of that, even where the two lattices match, so it usually meets the face at many different sites. The work of adhesion is the work to part them, or twice the metal's surface energy if that is less. The contact angle follows from it by the Young–Dupré equation.", "method": "r²SCAN+rVV10 with PAW at 450 eV, in the DFT code. The learned potential PET-MAD searched for the face's reconstruction and the film's placing, and DFT relaxed the lowest that it found, with the ceramic's lower half held and the film's outer layers rigid. There is no dipole correction. Each material's crystal and surface energy, and an insulator's band edges, were calculated once beforehand, and aren't among this design's timed runs.", "check_against_measurements": {"summary": "The work of adhesion was compared with published wetting, mostly read at second hand (Samsonov 1980, Xiao 1996, Nicholas 1998, Frage 2002, and others). Nearly all is of liquid drops, whose works were divided by 0.78, the median ratio of the liquids' measured tensions to the calculated surface energies. Only six pairs on these crystals were scored, too few for a verdict. Changes between Ag, Cu, Co and Ni on TiN were 0.89 J/m² off, against 1.68 for predicting none. The one change of substrate was 2.7 J/m² off, against a single doubtful angle for Co on ZrN, so the least change is supported only for a change of metal. On TiN and TiC, Ag, Cu, Co and Sn came out 0.5 to 1.2 J/m² too high. Pairs that reacted in the laboratory or were disputed were left out, though some are allowed here, such as Co on TiC. The angle was not scored, and the height is unchecked. Those six are all on the rock salt structure. Two that were found later, Cu on Mo₂C and Ag on Ti₂SnC, were missed by 0.1 and 0.2 J/m². The second was calculated to wet fully, so its value is just twice silver's surface energy. The other structures are unchecked, as are films of Sb, Bi and compounds.", "properties": {"work of adhesion": {"bar": "missed, with an error in a change of 1.30 J/m² where at most 0.45 was allowed, on 4 independent changes where 8 were needed", "least_change_taken_as_resolved": "1.5 J/m²"}}}, "known_limit": "The work to part is the strained film's, while the metal's surface energy is the unstrained one. The contact angle, the cap on the work of adhesion and any interface energy therefore mix the two, and may be biased where the strain changes the film's area by over 5%, as it does in this cell. The size of that bias wasn't calculated.", "warnings": ["The pair was screened for reactions by a potential with no spin, which can miss this metal's."], "work_of_adhesion_J_per_m2": 3.01, "work_to_part_J_per_m2": 3.01, "work_to_part_before_sides_relax_J_per_m2": 3.26, "work_to_part_by_PET_MAD_J_per_m2": 2.58, "given_back_as_sides_relax_J_per_m2": {"film": 0.09, "ceramic": 0.16}, "contact_angle_degrees": 77, "metal_surface_energy_J_per_m2": 2.47, "ceramic_surface_energy_mean_of_both_faces_J_per_m2": 2.47, "first_layer_above_highest_ceramic_atom_angstrom": 1.61, "first_layer_to_nearest_ceramic_atom": {"Ni–N": {"least_angstrom": 1.84, "mean_angstrom": 2.3, "film_atoms": 20, "film_atoms_near_the_least": 12, "near_means_within_angstrom": 0.35}, "Ni–Mo": {"least_angstrom": 2.61, "mean_angstrom": 2.75, "film_atoms": 20, "film_atoms_near_the_least": 16, "near_means_within_angstrom": 0.35}}, "in_the_top_angstrom_of_a_cell_of_the_bare_face": "3 N and 4 Mo", "area_angstrom2": 96.7, "film_principal_strains": [-0.0158, -0.0561], "angle_as_laid_between_film_shortest_in_plane_bond_and_face_shortest_repeat_degrees": 14.3, "k_mesh": [3, 2, 1], "crystals": ["MoN is indexed in P63mc, with a = 5.723 Å, c = 5.630 Å, as DFT relaxed it. It started from the Crystallography Open Database's entry 1532798, which PET-MAD relaxed first."], "structure_relaxed_by_PET_MAD": {"cell_angstrom": [[-5.723, 5.63, 0.0], [-5.723, -11.26, 0.0], [0.0, 0.0, 27.612]], "elements": ["N", "N", "N", "N", "N", "N", "Mo", "Mo", "Mo", "Mo", "Mo", "Mo", "Mo", "Mo", "Mo", "Mo", "Mo", "Mo", "N", "N", "N", "N", "N", "N", "N", "N", "N", "N", "N", "N", "Mo", "Mo", "Mo", "Mo", "Mo", "Mo", "Mo", "Mo", "Mo", "Mo", "Mo", "Mo", "N", "N", "N", "N", "N", "N", "N", "N", "N", "N", "N", "N", "Mo", "Mo", "Mo", "Mo", "Mo", "Mo", "Mo", "Mo", "Mo", "Mo", "Mo", "Mo", "N", "N", "N", "N", "N", "N", "N", "N", "N", "N", "N", "N", "Mo", "Mo", "Mo", "Mo", "Mo", "Mo", "Mo", "Mo", "Mo", "Mo", "Mo", "Mo", "N", "N", "N", "N", "N", "N", "Ni", "Ni", "Ni", "Ni", "Ni", "Ni", "Ni", "Ni", "Ni", "Ni", "Ni", "Ni", "Ni", "Ni", "Ni", "Ni", "Ni", "Ni", "Ni", "Ni", "Ni", "Ni", "Ni", "Ni", "Ni", "Ni", "Ni", "Ni", "Ni", "Ni", "Ni", "Ni", "Ni", "Ni", "Ni", "Ni", "Ni", "Ni", "Ni", "Ni", "Ni", "Ni", "Ni", "Ni", "Ni", "Ni", "Ni", "Ni", "Ni", "Ni", "Ni", "Ni", "Ni", "Ni", "Ni", "Ni", "Ni", "Ni", "Ni", "Ni", "Ni", "Ni", "Ni", "Ni", "Ni", "Ni", "Ni", "Ni", "Ni", "Ni", "Ni", "Ni", "Ni", "Ni", "Ni", "Ni", "Ni", "Ni", "Ni", "Ni"], "positions_angstrom": [[-4.288, -7.074, 5.59], [-4.288, 4.186, 5.59], [-4.288, -1.444, 5.59], [-7.148, -1.434, 5.5], [-7.148, -7.064, 5.5], [-1.424, -1.434, 5.5], [-8.536, -2.805, 6.243], [-8.536, -8.435, 6.243], [-2.812, -2.805, 6.243], [-5.752, -0.058, 6.238], [-5.752, -5.687, 6.238], [-5.752, 5.572, 6.238], [-5.762, -2.807, 6.262], [-5.762, -8.437, 6.262], [-5.762, 2.823, 6.262], [-8.539, -5.682, 6.24], [-2.816, -0.052, 6.24], [-8.539, -0.052, 6.24], [-7.145, -4.247, 5.604], [-1.422, 1.383, 5.604], [-7.145, 1.383, 5.604], [-10.011, -4.239, 6.772], [-4.288, 1.391, 6.772], [-4.288, -4.239, 6.772], [-5.728, -1.382, 7.83], [-5.728, -7.012, 7.83], [-5.728, 4.248, 7.83], [-8.572, -1.468, 7.829], [-8.572, -7.098, 7.829], [-2.849, -1.468, 7.829], [-9.959, -5.621, 8.526], [-4.236, 0.009, 8.526], [-4.236, -5.621, 8.526], [-7.216, -5.609, 8.553], [-1.493, 0.021, 8.553], [-7.216, 0.021, 8.553], [-4.334, -8.477, 8.55], [-4.334, 2.782, 8.55], [-4.334, -2.847, 8.55], [-7.099, -2.838, 8.59], [-7.099, -8.467, 8.59], [-7.099, 2.792, 8.59], [-5.723, -4.354, 9.42], [-5.723, -9.984, 9.42], [-5.723, 1.276, 9.42], [-8.585, -4.176, 9.421], [-2.862, 1.454, 9.421], [-2.862, -4.176, 9.421], [-7.157, -1.45, 10.28], [-7.148, -7.08, 10.282], [-1.423, -1.449, 10.276], [-4.3, -6.997, 10.255], [-10.021, -6.995, 10.26], [-4.292, -1.365, 10.257], [-5.636, -2.817, 11.102], [-5.638, -8.46, 11.097], [-5.642, 2.793, 11.068], [-8.523, -0.007, 11.172], [-8.515, -5.637, 11.168], [-2.788, -0.005, 11.147], [-8.665, -2.807, 11.155], [-8.66, -8.432, 11.172], [-2.93, -2.804, 11.177], [-5.8, 5.58, 11.152], [-5.804, -0.059, 11.152], [-5.796, -5.672, 11.121], [-10.038, -4.276, 11.928], [-4.306, 1.349, 11.876], [-4.299, -4.258, 11.924], [-7.137, -4.168, 11.879], [-7.129, -9.802, 11.924], [-7.146, 1.441, 11.924], [-8.593, -1.409, 12.735], [-8.588, -7.03, 12.762], [-2.86, -1.391, 12.734], [-5.73, -1.397, 14.287], [-5.724, -7.016, 14.078], [-5.725, 4.211, 14.085], [-7.146, -5.608, 13.493], [-1.433, -0.008, 13.525], [-7.162, -0.006, 13.559], [-10.026, -5.629, 13.557], [-4.326, -0.006, 13.495], [-4.308, -5.628, 13.508], [-7.128, -2.794, 13.491], [-7.146, -8.434, 13.54], [-7.145, 2.828, 13.504], [-4.297, -8.428, 13.516], [-4.308, 2.807, 13.482], [-4.296, -2.791, 13.554], [-8.558, -4.188, 14.124], [-2.89, 1.395, 14.123], [-2.869, -4.206, 14.3], [-5.728, -4.221, 14.184], [-5.732, -9.84, 14.396], [-5.723, 1.422, 14.18], [-3.111, 1.124, 15.927], [-0.811, 0.577, 16.026], [-4.848, -0.633, 15.978], [-2.555, -1.15, 15.852], [-5.974, 3.948, 15.904], [-3.69, 3.383, 16.021], [-4.258, -2.83, 16.194], [-2.021, -3.407, 15.984], [-5.44, 1.643, 15.97], [-5.963, -4.5, 15.973], [-3.651, -5.078, 15.978], [-7.14, -0.026, 16.196], [-7.724, -6.228, 16.026], [-5.431, -6.796, 15.898], [-8.842, -1.704, 15.84], [-6.554, -2.231, 16.001], [-7.164, -8.439, 16.159], [-4.873, -9.055, 16.022], [-8.301, -3.974, 15.931], [-9.971, -5.666, 16.166], [-4.134, 2.067, 18.038], [-1.855, 1.499, 18.102], [-5.831, 0.395, 18.108], [-3.558, -0.179, 17.984], [-1.274, -0.74, 18.007], [-4.72, 4.309, 18.097], [-5.287, -1.86, 18.113], [-2.965, -2.406, 18.099], [-6.422, 2.643, 18.013], [-6.997, -3.553, 18.021], [-4.712, -4.132, 18.108], [-2.422, -4.668, 18.11], [-8.689, -5.229, 18.104], [-6.41, -5.805, 18.034], [-4.132, -6.371, 17.977], [-7.59, -1.32, 18.096], [-8.147, -7.488, 18.111], [-5.834, -8.046, 18.098], [-9.283, -2.986, 18.012], [-5.279, -10.306, 18.115], [-5.123, 3.033, 20.111], [-2.834, 2.47, 20.111], [-6.84, 1.344, 20.111], [-4.551, 0.781, 20.111], [-2.261, 0.218, 20.111], [0.028, -0.345, 20.111], [-6.268, -0.908, 20.111], [-3.978, -1.471, 20.111], [-1.689, -2.034, 20.111], [-7.985, -2.597, 20.111], [-5.695, -3.16, 20.111], [-3.406, -3.723, 20.111], [-9.702, -4.286, 20.111], [-7.412, -4.849, 20.111], [-5.123, -5.412, 20.111], [-2.834, -5.975, 20.111], [-9.13, -6.538, 20.111], [-6.84, -7.101, 20.111], [-4.551, -7.664, 20.111], [-6.268, -9.353, 20.111], [-3.215, 1.156, 22.112], [-0.926, 0.593, 22.112], [-4.932, -0.533, 22.112], [-2.643, -1.096, 22.112], [-6.077, 3.971, 22.112], [-3.788, 3.408, 22.112], [-4.36, -2.785, 22.112], [-2.071, -3.348, 22.112], [-5.505, 1.719, 22.112], [-6.077, -4.474, 22.112], [-3.788, -5.037, 22.112], [-7.222, 0.03, 22.112], [-7.794, -6.163, 22.112], [-5.505, -6.726, 22.112], [-8.939, -1.659, 22.112], [-6.649, -2.222, 22.112], [-7.222, -8.415, 22.112], [-4.932, -8.978, 22.112], [-8.366, -3.911, 22.112], [-10.083, -5.6, 22.112]]}, "structure_relaxed_by_DFT": {"cell_angstrom": [[-5.723, 5.63, 0.0], [-5.723, -11.26, 0.0], [0.0, 0.0, 27.612]], "elements": ["N", "N", "N", "N", "N", "N", "Mo", "Mo", "Mo", "Mo", "Mo", "Mo", "Mo", "Mo", "Mo", "Mo", "Mo", "Mo", "N", "N", "N", "N", "N", "N", "N", "N", "N", "N", "N", "N", "Mo", "Mo", "Mo", "Mo", "Mo", "Mo", "Mo", "Mo", "Mo", "Mo", "Mo", "Mo", "N", "N", "N", "N", "N", "N", "N", "N", "N", "N", "N", "N", "Mo", "Mo", "Mo", "Mo", "Mo", "Mo", "Mo", "Mo", "Mo", "Mo", "Mo", "Mo", "N", "N", "N", "N", "N", "N", "N", "N", "N", "N", "N", "N", "Mo", "Mo", "Mo", "Mo", "Mo", "Mo", "Mo", "Mo", "Mo", "Mo", "Mo", "Mo", "N", "N", "N", "N", "N", "N", "Ni", "Ni", "Ni", "Ni", "Ni", "Ni", "Ni", "Ni", "Ni", "Ni", "Ni", "Ni", "Ni", "Ni", "Ni", "Ni", "Ni", "Ni", "Ni", "Ni", "Ni", "Ni", "Ni", "Ni", "Ni", "Ni", "Ni", "Ni", "Ni", "Ni", "Ni", "Ni", "Ni", "Ni", "Ni", "Ni", "Ni", "Ni", "Ni", "Ni", "Ni", "Ni", "Ni", "Ni", "Ni", "Ni", "Ni", "Ni", "Ni", "Ni", "Ni", "Ni", "Ni", "Ni", "Ni", "Ni", "Ni", "Ni", "Ni", "Ni", "Ni", "Ni", "Ni", "Ni", "Ni", "Ni", "Ni", "Ni", "Ni", "Ni", "Ni", "Ni", "Ni", "Ni", "Ni", "Ni", "Ni", "Ni", "Ni", "Ni"], "positions_angstrom": [[-4.288, -7.074, 5.59], [-4.288, 4.186, 5.59], [-4.288, -1.444, 5.59], [-7.148, -1.434, 5.5], [-7.148, -7.064, 5.5], [-1.424, -1.434, 5.5], [-8.536, -2.805, 6.243], [-8.536, -8.435, 6.243], [-2.812, -2.805, 6.243], [-5.752, -0.058, 6.238], [-5.752, -5.687, 6.238], [-5.752, 5.572, 6.238], [-5.762, -2.807, 6.262], [-5.762, -8.437, 6.262], [-5.762, 2.823, 6.262], [-8.539, -5.682, 6.24], [-2.816, -0.052, 6.24], [-8.539, -0.052, 6.24], [-7.145, -4.247, 5.604], [-1.422, 1.383, 5.604], [-7.145, 1.383, 5.604], [-10.011, -4.239, 6.772], [-4.288, 1.391, 6.772], [-4.288, -4.239, 6.772], [-5.728, -1.382, 7.83], [-5.728, -7.012, 7.83], [-5.728, 4.248, 7.83], [-8.572, -1.468, 7.829], [-8.572, -7.098, 7.829], [-2.849, -1.468, 7.829], [-9.959, -5.621, 8.526], [-4.236, 0.009, 8.526], [-4.236, -5.621, 8.526], [-7.216, -5.609, 8.553], [-1.493, 0.021, 8.553], [-7.216, 0.021, 8.553], [-4.334, -8.477, 8.55], [-4.334, 2.782, 8.55], [-4.334, -2.847, 8.55], [-7.099, -2.838, 8.59], [-7.099, -8.467, 8.59], [-7.099, 2.792, 8.59], [-5.723, -4.354, 9.42], [-5.723, -9.984, 9.42], [-5.723, 1.276, 9.42], [-8.585, -4.176, 9.421], [-2.862, 1.454, 9.421], [-2.862, -4.176, 9.421], [-7.159, -1.437, 10.266], [-7.151, -7.058, 10.273], [-1.423, -1.433, 10.265], [-4.297, -7.022, 10.23], [-10.014, -7.024, 10.237], [-4.287, -1.386, 10.23], [-5.659, -2.828, 11.066], [-5.662, -8.47, 11.069], [-5.666, 2.782, 11.042], [-8.557, -0.015, 11.137], [-8.553, -5.647, 11.148], [-2.818, -0.015, 11.114], [-8.63, -2.821, 11.111], [-8.621, -8.449, 11.136], [-2.895, -2.82, 11.127], [-5.778, 5.575, 11.126], [-5.78, -0.064, 11.126], [-5.776, -5.677, 11.101], [-10.035, -4.258, 11.891], [-4.302, 1.362, 11.843], [-4.295, -4.24, 11.889], [-7.142, -4.195, 11.839], [-7.134, -9.836, 11.884], [-7.151, 1.408, 11.884], [-8.602, -1.42, 12.722], [-8.589, -7.034, 12.769], [-2.856, -1.389, 12.718], [-5.734, -1.409, 14.229], [-5.721, -7.021, 14.012], [-5.734, 4.202, 14.012], [-7.132, -5.601, 13.442], [-1.425, -0.003, 13.474], [-7.165, -0.017, 13.495], [-10.021, -5.633, 13.466], [-4.319, -0.007, 13.442], [-4.301, -5.628, 13.441], [-7.13, -2.809, 13.424], [-7.151, -8.444, 13.448], [-7.15, 2.811, 13.431], [-4.301, -8.435, 13.466], [-4.315, 2.794, 13.43], [-4.288, -2.784, 13.489], [-8.564, -4.192, 14.084], [-2.884, 1.398, 14.084], [-2.866, -4.204, 14.238], [-5.719, -4.215, 14.159], [-5.73, -9.85, 14.336], [-5.731, 1.408, 14.156], [-3.119, 1.138, 15.894], [-0.826, 0.583, 15.978], [-4.864, -0.61, 15.925], [-2.57, -1.132, 15.806], [-5.991, 3.955, 15.834], [-3.703, 3.391, 15.974], [-4.27, -2.812, 16.106], [-2.031, -3.391, 15.936], [-5.453, 1.658, 15.953], [-5.979, -4.492, 15.956], [-3.673, -5.064, 15.936], [-7.161, -0.017, 16.104], [-7.74, -6.213, 15.979], [-5.45, -6.783, 15.834], [-8.866, -1.69, 15.811], [-6.573, -2.226, 15.925], [-7.176, -8.427, 16.076], [-4.884, -9.039, 15.98], [-8.315, -3.959, 15.893], [-9.99, -5.654, 16.085], [-4.137, 2.076, 17.995], [-1.852, 1.509, 18.04], [-5.844, 0.39, 18.044], [-3.568, -0.177, 17.944], [-1.284, -0.739, 17.955], [-4.723, 4.318, 18.033], [-5.292, -1.862, 18.047], [-2.982, -2.411, 18.039], [-6.434, 2.645, 17.968], [-7.001, -3.546, 17.976], [-4.71, -4.122, 18.047], [-2.423, -4.67, 18.048], [-8.704, -5.233, 18.04], [-6.423, -5.805, 17.988], [-4.138, -6.366, 17.934], [-7.588, -1.31, 18.031], [-8.15, -7.489, 18.051], [-5.848, -8.049, 18.036], [-9.29, -2.981, 17.969], [-5.281, -10.307, 18.053], [-5.121, 3.031, 20.058], [-2.832, 2.468, 20.058], [-6.838, 1.342, 20.058], [-4.549, 0.779, 20.058], [-2.259, 0.216, 20.058], [0.03, -0.347, 20.058], [-6.266, -0.91, 20.058], [-3.976, -1.473, 20.058], [-1.687, -2.036, 20.058], [-7.983, -2.599, 20.058], [-5.694, -3.162, 20.058], [-3.404, -3.725, 20.058], [-9.7, -4.288, 20.058], [-7.41, -4.851, 20.058], [-5.121, -5.414, 20.058], [-2.832, -5.977, 20.058], [-9.128, -6.54, 20.058], [-6.838, -7.103, 20.058], [-4.549, -7.666, 20.058], [-6.266, -9.355, 20.058], [-3.213, 1.154, 22.06], [-0.924, 0.591, 22.06], [-4.93, -0.535, 22.06], [-2.641, -1.098, 22.06], [-6.075, 3.969, 22.06], [-3.786, 3.406, 22.06], [-4.358, -2.787, 22.06], [-2.069, -3.35, 22.06], [-5.503, 1.717, 22.06], [-6.075, -4.476, 22.06], [-3.786, -5.039, 22.06], [-7.22, 0.028, 22.06], [-7.792, -6.164, 22.06], [-5.503, -6.728, 22.06], [-8.937, -1.661, 22.06], [-6.647, -2.224, 22.06], [-7.22, -8.416, 22.06], [-4.93, -8.98, 22.06], [-8.364, -3.913, 22.06], [-10.082, -5.602, 22.06]]}, "run_times": ["search of a film's placings with PET-MAD (176 atoms): 120 s on 16 vCPUs (AMD EPYC).", "r²SCAN+rVV10 relaxation of a slab (176 atoms): 524 s on 60 vCPUs (AMD EPYC).", "r²SCAN+rVV10 relaxation of a slab, 4 runs (80 to 96 atoms): 76 to 418 s each on 16 vCPUs (AMD EPYC, Intel Xeon)."]}